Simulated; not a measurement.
{"formula": "MgIn2S4", "space_group": "Fd-3m", "property": "point defect", "of": {"defect": "Zn on In's site"}, "method": {"name": "r²SCAN supercell at one k-point, searched from several starting structures in PBEsol, corrected for its size, and set against HSE06's band edges", "program": "VASP 6.6.1, with our DFT code for the band edges and the permittivity, and pydefect 0.10.1 for the correction", "known_error": "Twenty-four acceptors' levels were 0.26 eV from measured ones on average, and mostly too deep; formation energies were 0.5 eV off for Schottky and Frenkel pairs, nearly all in halides, and a like calculation of neutral oxygen vacancies was 0.8 eV off."}, "notes": ["Charges from +1 to −1 were calculated, in a supercell of 56 atoms whose images lie 10.8 Å apart. There, at one mean-value k-point, away from Γ, VASP relaxed nine defect structures with PBEsol, and then, with r²SCAN, the best at each charge that the defect held. A relaxation stops, often at its first step in the second functional, once it is predicted to gain under 4 meV more in the first or 8 meV in the second, and that gain is counted. One that runs out of steps may have up to 50 meV left. The size correction (after Kumagai and Oba) uses a static permittivity of 11.4.", "Only the nearest neighbours are listed, so longer bonds may be left out.", "The remaining notes are on the crystal's structure and ground state.", "The gap in r²SCAN is typically 20 to 30% too narrow, by our tests."], "caution": "Some of these results are doubtful; see the notes after them.", "structure": {"origin_choice": 2, "cell": {"a": 10.8}, "sites": [["Mg", "8a", 0.125, 0.125, 0.125], ["In", "16d", 0.5, 0.5, 0.5], ["S", "32e", 0.257, 0.257, 0.257]], "relaxed_in": "r²SCAN", "starting_structure": "a calculated one from the Materials Project"}, "values": {"stable_charges": null, "transition_levels": null, "formation_energy_with_fermi_level_at_valence_band_top_eV": null, "formation_energy_with_fermi_level_in_mid_gap_eV": null}, "ground_state": {"method": "r²SCAN", "program": "our DFT code", "energy_above_hull_meV_per_atom": 0, "magnetic_order": "none"}, "notes_on_the_results": {"notes": ["The band edges are HSE06's, by our DFT code, 2.7 eV apart. Aligned by the mean electrostatic potential, HSE06's valence-band top lies 0.38 eV below r²SCAN's, and its conduction-band bottom 0.17 eV above r²SCAN's, whose gap is 2.20 eV with the supercell's settings. Unless it is said below, a deep level stays put while those edges move, so its depth changes by that edge's shift.", "The defect's levels aren't settled, since at a charge of +1 the whole cell rearranged. Started from the same rearrangement, the perfect supercell gains nothing that matters in PBEsol, so the rearrangement is the defect's own, and reaches too far for this cell.", "The study goes on without counting those runs of the defect, so none of the numbers below is settled. As the Fermi level rises through the gap, the defect's charge goes from 0 to −1. (0/−1) lies 0.73 eV above the valence-band top and 2.02 eV below the conduction-band bottom: its hole traps itself on a single S (one with 2 In, 1 Mg and 1 Zn neighbours). That comes from the closed shell's own orbital, counted from the band edge, which avoids the self-interaction that spreads such a carrier. This level moves with that edge, so HSE06's shift is no part of its depth.", "At a charge of −1, it has 6 S at 2.55 to 2.59 Å, where In had 6 S at 2.63 Å. At a charge of 0 the defect has the trapped hole. 58% of its orbital is on one S. The S's bond to Mg, of 2.44 Å, lengthens by 0.04 Å, its bond to Zn, of 2.59 Å, lengthens by 0.47 Å, and its 2 bonds to In, of 2.59 Å, lengthen by 0.09 Å. The S moves 0.27 Å relative to those neighbours.", "Formation energy, not settled: 1.09 eV with the Fermi level in mid-gap (1.73 eV at the valence-band top and −0.28 eV at the conduction-band bottom), under the conditions of growth that favour the defect most, with chemical potentials, counted from the elements at 0 K, of −1.96 eV for Zn and −1.98 eV for In, in equilibrium with elemental S, solid MgS from the Materials Project and solid ZnS from the Materials Project. Where the energy is below zero, the defect would form until it had moved the Fermi level.", "At a charge of 0 the defect can capture an electron from the conduction-band bottom, which frees 2.02 eV. Its luminescence isn't settled, since its levels aren't, so these numbers are only for information. The atoms then move, by 3.4 amu^½ Å in mass-weighted distance, and give 0.49 eV to phonons, so the emission peaks at 1.52 eV. Of that relaxation, 0.16 eV is the correction for the cell's size, mostly for the ions' polarisation beyond it. The motion and its forces are only those within the cell. By the forces that set off that motion, the phonons' mean energy is 25 meV, and so the Huang–Rhys factor is 20. That makes the band 0.26 eV wide at half its height in the cold, and 0.39 eV at 300 K. The two states' parabolas cross 1.2 eV up, which is the classical barrier to capture without light. Any error in HSE06's gap passes into these energies.", "At a charge of +1 at least one starting structure didn't settle, or rearranged the whole cell, and is left out.", "These further numbers aren't settled. A state at a charge of +1 isn't counted, since the whole cell rearranged. If it is counted, then by r²SCAN's own states, at +1, 0 and −1, without the trapped one, (+1/−1) lies 0.48 eV above the valence-band top.", "The remaining notes are on the crystal's structure and ground state.", "Only estimates put some other structures of this formula higher, so one may still be lower. They rest partly on a stored DFT result in our DFT code's r²SCAN+rVV10, shifted by a fit to the scale of our DFT code's r²SCAN, and partly on a structure that a learned potential relaxed, and DFT didn't."]}, "run_times": {"this_property": ["Our DFT code, r²SCAN single point (14 atoms, 3×3×3 k-mesh): 3 s on 4 vCPUs (Intel Xeon 6975P-C).", "Our DFT code, HSE06 single point with band energies (14 atoms, 3×3×3 k-mesh, bands at 1 k-point): 76 s on 16 vCPUs (AMD EPYC).", "Our DFT code, r²SCAN single point with band energies (14 atoms, 4×4×4 k-mesh, bands at 4 k-points): 6 s on 4 vCPUs (AMD EPYC).", "Our DFT code, r²SCAN DFPT Γ-point phonons, permittivity and Born charges with their ground state (14 atoms, 4×4×4 k-mesh, further k-points of its own for the field's response): 32 s on 16 vCPUs (AMD EPYC).", "pydefect, finite-size charge corrections, 16 runs: 2 to 4 s each on 4 vCPUs, summing to 39 s.", "Its runs, timed or not, include those on the perfect crystal, and any on an element, but not those behind its hull of competing phases."]}}